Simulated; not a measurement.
{"formula": "AsPO4", "space_group": "Pnma", "property": "surface energy and band edges", "of": {"face": "(0 0 1)", "termination": "2 O (out of PO2), with As at 0.10 Å, P (out of PO2) at 0.94 Å and O at 1.64 Å beneath it as cut"}, "method": {"name": "r²SCAN+rVV10 on a slab, with HSE06 for the band edges that are marked so", "program": "our DFT code", "known_error": "In our tests on ten faces, ionisation energies were on average 0.4 eV off in HSE06 and 0.8 in r²SCAN, and up to 1.1 and 1.7 too low (MgO), and seven faces' affinities 0.3 and 0.4 eV off on average, and up to 0.9 and 1.2; the surface energy is untested."}, "notes": ["The cut parts groups that share a corner in the crystal, and leaves the bridging O on only one of them. Such a face may bond again in a way that wasn't found, and lie much lower.", "The band edges are the crystal's own, and leave out the face's states in the gap.", "Layers, chains or molecules can stay where the learned potential left them, with forces under the limit, so the outer atoms' moves are unsure.", "The cut isn't flat, but goes round some atoms.", "The cut breaks 4.8 As–O (1.81 Å) bonds per nm², for the two new faces together.", "The slab is bare and stoichiometric. A learned potential (PET-OMat) chose its cut and starting positions, from which r²SCAN+rVV10 relaxed it, with its middle held. A reconstruction may have been missed.", "The remaining notes are on the crystal's structure and ground state.", "The gap in r²SCAN+rVV10 is typically 20 to 30% too narrow, by our tests."], "caution": "Some of these results are doubtful; see the notes after them.", "values": {"surface_energy_J_per_m2": 0.73, "ionisation_energy_eV": 7.75, "electron_affinity_eV": 2.32, "ionisation_energy_hse06_eV": 8.44, "electron_affinity_hse06_eV": 1.95, "gap_at_face_eV": 4.69, "filled_surface_states_above_valence_top_eV": 0.48, "empty_surface_states_below_conduction_bottom_eV": 0.26, "tensile_surface_stress_averaged_over_directions_N_per_m": -1.3, "outer_atoms_move_out_from_slab_middle_A": {"O": -0.32}}, "structure": {"cell": {"a": 8.301, "b": 5.04, "c": 7.108}, "sites": [["As", "4c", 0.2494, 0.25, 0.1998], ["P", "4c", 0.0782, 0.25, 0.819], ["O", "4c", 0.2333, 0.25, 0.9457], ["O", "4c", 0.4208, 0.25, 0.5827], ["O", "8d", 0.0971, 0.0043, 0.6863]], "relaxed_in": "r²SCAN+rVV10", "starting_structure": "a measured one from the Crystallography Open Database", "slab": {"atoms": 72, "thickness_A": 21.3, "surface_cell": {"a": 5.04, "b": 8.3, "gamma": 90.0}}}, "ground_state": {"method": "r²SCAN+rVV10", "program": "our DFT code", "energy_above_hull_meV_per_atom": 0, "magnetic_order": "none"}, "notes_on_the_results": {"notes": ["Relaxing moves As atoms by up to 1.3 Å, so the values are of a face that has rearranged, and may no longer end as it was cut.", "The remaining notes are on the crystal's structure and ground state.", "An estimate puts this formula's other structure higher. It rests on a stored DFT result in VASP's r²SCAN+D4, shifted by a fit to the scale of our DFT code's r²SCAN+rVV10. Only the shift depends on a structure that a learned potential relaxed."]}, "run_times": {"this_property": ["The learned potential PET-OMat, first guess at the structure, which DFT may not use (24 atoms): 14 s on 4 vCPUs (AMD EPYC).", "The learned potential PET-OMat, screening and relaxations of candidate slabs, 4 runs: from 3.0 min (at most 128 atoms, 1 face) to 15 min (at most 128 atoms, 12 faces) on 16 vCPUs (AMD EPYC), summing to 29 min.", "Our DFT code, r²SCAN+rVV10 relaxation in a fixed cell, 6 runs (cell with vacuum): from 20 s (72 atoms, 12 k-points, 3 steps) to 56 s (120 atoms, 4 k-points, 7 steps) on 16 vCPUs (AMD EPYC), summing to 3.6 min.", "Our DFT code, r²SCAN+rVV10 single point, 8 runs (cell with vacuum): from 9 s (48 atoms, 6 k-points) to 37 s (120 atoms, 9 k-points) on 16 vCPUs (AMD EPYC), summing to 2.7 min.", "Our DFT code, r²SCAN+rVV10 single point, 4 runs: from 9 s (24 atoms, 36 k-points) to 37 s (48 atoms, 6 k-points, cell with vacuum) on 4 vCPUs (AMD EPYC), summing to 73 s.", "Our DFT code, r²SCAN+rVV10 single point with band energies, 3 runs (cell with vacuum): from 37 s (72 atoms, 12 k-points, bands at 22 k-points) to 83 s (120 atoms, 9 k-points, bands at 16 k-points) on 16 vCPUs (AMD EPYC), summing to 3.0 min.", "Our DFT code, r²SCAN+rVV10 single point with band energies, 2 runs (24 atoms, bands at 1 k-point): 9 s (24 k-points) and 10 s (36 k-points) on 4 vCPUs (AMD EPYC).", "Our DFT code, HSE06 single point with band energies (24 atoms, 24 k-points, bands at 5 k-points): 28 s on 16 vCPUs (AMD EPYC).", "Our DFT code, HSE06 single point, 3 runs (cell with vacuum): from 29 s (48 atoms, 6 k-points) to 1.7 min (72 atoms, 4 k-points) on 16 vCPUs (AMD EPYC), summing to 3.4 min.", "Together these used 11 vCPU-hours.", "These runs were for 3 cuts of its faces together."]}}